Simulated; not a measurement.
{"material": "Ti₂N on H-terminated diamond(111)", "family": "contacts to diamond", "design": {"semiconductor": "diamond", "face": "(111)", "contact": "Ti2N", "termination": "H"}, "name": "Ti₂N on H-terminated diamond(111)", "semiconductor": "diamond", "semiconductor_face": "(111)", "contact": "Ti2N", "contact_structure": "relaxed from COD 1100031", "contact_space_group": "P4_2/mnm", "spin": "none, so any magnetic order is left out", "terminating_element": "H", "segregated_element": null, "method": "Periodic cells of alternating semiconductor and contact, each with two interfaces and its own orientation of the contact, which takes the strain. The learned potential PET-MAD chose each cell's endings and arrangement. Our DFT code then relaxed all but the semiconductor's middle in r²SCAN (PAW, 480 eV). A barrier joins r²SCAN's Fermi level to the bulk's HSE06 band edges through the electrostatic potential in that middle, with spin–orbit coupling in the valence edge. It and the interface energy are means of the cell's two interfaces. The interface energy is against the bulk semiconductor and the strained contact, whose strain energy is the learned potential's, at the chemical potentials given, which are in the middle of any range that is left free, and against the pure element for any added atoms. That with no reservoir has each cell at the potentials that favour it least, of those that the two crystals allow. A relaxation has settled once its forces are under 0.12 eV/Å and the next step promises under 0.03 eV, or once they are under 0.35 eV/Å and two steps have gained under 0.03 eV.", "check_against_measurements": {"summary": "This method failed its comparison with measurements on such contacts. Against published hole barriers of 38 contacts on bare or terminated diamond, it was 0.62 eV off (root mean square), and 0.31 eV too high on average. The difference between two contacts or terminations was 0.66 eV off, which ties with the 0.67 eV of predicting none. Compounds and interface energies are unchecked. That comparison came before terminated faces were made to keep their order, and a rerun of most of those cases was no better. The calculated gap is 5.30 eV, against a measured 5.47 (as quoted by Baumann and Nemanich, Journal of Applied Physics 83, 2072, 1998). So these values are this method's, and aren't known to be a real contact's.", "properties": {}}, "notes": ["with one cell, the barrier is that of the arrangement found, and another search could give a different one", "every interface is clean and at 0 K; the search lets the outer 3 to 4 Å of each crystal mix, which for a reactive metal can take up most or all of the contact, as that may be only 11 Å thick", "the search is short and can miss the lowest arrangement, and the barriers have no image lowering or band bending", "the k-mesh is shifted to leave out the zone's centre, so states at a band's very edge aren't sampled; a negative barrier means that the Fermi level lies in the band, and its size is rough", "VASP supplied the band edges' small steps from the k-mesh to the true extrema, and the spin–orbit shift", "each face has one terminating atom for each of its outer atoms, and the search favoured arrangements that keep that layer on it under the contact"], "caution": "Some of these results are doubtful; see the notes after them.", "electron_barrier_eV": 4.77, "hole_barrier_eV": 0.53, "hse06_band_gap_eV": 5.3, "interface_energy_J_per_m2": 1.54, "interface_energy_with_no_reservoir_J_per_m2": 2.74, "values_are": "means over the cells", "cells_without_a_result": 0, "barrier_standard_error_eV": 0.14, "barrier_standard_error_is": "from the 0.14 eV by which such a contact's cells usually scatter", "chemical_potentials_against_the_elements_eV": {"C": 0.0, "Ti": -1.1, "N": -2.2}, "cells": [{"contact_face": "(100)", "contact_strains_percent": [2.0, -3.8], "area_angstrom2": 43.9, "formula": "C176H16N21Ti36", "electron_barrier_eV": 4.77, "hole_barrier_eV": 0.53, "interface_energy_J_per_m2": 1.54, "k_mesh": [6, 4, 1], "largest_force_eV_per_angstrom": 0.275, "relaxation_settled": true, "thickest_mixed_layer_angstrom": 0.0, "contact_atoms": 57, "contact_atoms_over_3.6_angstrom_from_the_semiconductors": 57, "structure_from_the_learned_potential": {"lattice_angstrom": [[5.035, 0.0, 0.0], [0.0, 8.722, 0.0], [-2.588, -1.24, 42.508]], "species": ["N", "N", "N", "Ti", "Ti", "Ti", "Ti", "Ti", "Ti", "N", "N", "N", "H", "H", "H", "H", "H", "H", "H", "H", "C", "C", "C", "C", "C", "C", "C", "C", "C", "C", "C", "C", "C", "C", "C", "C", "C", "C", "C", "C", "C", "C", "C", "C", "C", "C", "C", "C", "C", "C", "C", "C", "C", "C", "C", "C", "C", "C", "C", "C", "C", "C", "C", "C", "C", "C", "C", "C", "C", "C", "C", "C", "C", "C", "C", "C", "C", "C", "C", "C", "C", "C", "C", "C", "C", "C", "C", "C", "C", "C", "C", "C", "C", "C", "C", "C", "C", "C", "C", "C", "C", "C", "C", "C", "C", "C", "C", "C", "C", "C", "C", "C", "C", "C", "C", "C", "C", "C", "C", "C", "C", "C", "C", "C", "C", "C", "C", "C", "C", "C", "C", "C", "C", "C", "C", "C", "C", "C", "C", "C", "C", "C", "C", "C", "C", "C", "C", "C", "C", "C", "C", "C", "C", "C", "C", "C", "C", "C", "C", "C", "C", "C", "C", "C", "C", "C", "C", "C", "C", "C", "C", "C", "C", "C", "C", "C", "C", "C", "C", "C", "C", "C", "C", "C", "C", "C", "C", "C", "C", "C", "C", "C", "C", "C", "C", "C", "H", "H", "H", "H", "H", "H", "H", "H", "N", "N", "N", "Ti", "Ti", "Ti", "Ti", "Ti", "Ti", "N", "N", "N", "Ti", "Ti", "Ti", "Ti", "Ti", "Ti", "N", "N", "N", "Ti", "Ti", "Ti", "Ti", "Ti", "Ti", "N", "N", "N", "Ti", "Ti", "Ti", "Ti", "Ti", "Ti", "N", "N", "N", "Ti", "Ti", "Ti", "Ti", "Ti", "Ti"], "cartesian_positions_angstrom": [[1.598, 5.137, -16.358], [1.602, 8.031, -16.358], [1.54, 2.223, -16.34], [2.508, 0.793, -15.304], [2.505, 3.654, -15.304], [2.412, 6.582, -15.267], [5.063, 5.14, -14.932], [5.065, 8.027, -14.932], [4.91, 2.222, -14.92], [4.04, 0.686, -14.168], [4.039, 3.757, -14.169], [0.969, 6.583, -14.047], [3.782, 6.535, -11.604], [1.256, 6.533, -11.601], [2.531, 4.367, -11.608], [5.03, 8.713, -11.6], [-0.003, 4.364, -11.605], [3.785, 2.183, -11.604], [2.518, 8.715, -11.599], [1.261, 2.188, -11.6], [3.777, 6.535, -10.505], [1.259, 6.534, -10.505], [2.519, 4.361, -10.509], [5.038, 8.717, -10.502], [0.003, 4.363, -10.507], [3.782, 2.186, -10.506], [2.517, 8.719, -10.501], [1.261, 2.186, -10.5], [2.518, 7.262, -10.018], [3.779, 0.73, -10.017], [0.004, 2.913, -10.015], [2.522, 2.909, -10.015], [1.261, 5.082, -10.015], [1.259, 0.73, -10.016], [5.037, 7.262, -10.019], [3.778, 5.082, -10.018], [2.517, 7.268, -8.473], [3.777, 0.725, -8.472], [1.258, 5.089, -8.472], [1.258, 0.725, -8.471], [2.52, 2.907, -8.471], [0.0, 2.907, -8.47], [-0.001, 7.268, -8.475], [3.776, 5.087, -8.472], [3.775, 7.993, -7.955], [1.26, 3.634, -7.958], [5.035, 1.453, -7.96], [1.258, 7.993, -7.956], [2.518, 5.815, -7.956], [2.518, 1.452, -7.958], [3.778, 3.634, -7.96], [5.034, 5.816, -7.957], [3.774, 7.996, -6.415], [1.26, 3.634, -6.418], [5.037, 1.455, -6.42], [2.519, 1.458, -6.418], [1.259, 7.997, -6.415], [2.519, 5.812, -6.414], [3.778, 3.633, -6.42], [5.036, 5.814, -6.415], [1.259, 2.182, -5.905], [0.001, 4.358, -5.904], [3.779, 2.18, -5.906], [2.516, 8.727, -5.901], [3.777, 6.541, -5.9], [5.034, 0.003, -5.904], [2.52, 4.356, -5.904], [1.26, 6.543, -5.902], [-0.001, 4.362, -4.363], [1.257, 2.178, -4.365], [2.516, 0.0, -4.364], [3.778, 2.177, -4.369], [-0.001, -0.004, -4.365], [3.776, 6.544, -4.363], [2.516, 4.358, -4.364], [1.26, 6.542, -4.363], [3.774, 5.09, -3.852], [1.259, 5.088, -3.85], [-0.0, 7.265, -3.85], [3.775, 0.724, -3.852], [2.519, 7.269, -3.852], [1.257, 0.724, -3.85], [-0.002, 2.907, -3.851], [2.519, 2.903, -3.852], [3.777, 5.088, -2.313], [1.259, 5.088, -2.313], [0.0, 7.268, -2.313], [3.777, 0.727, -2.313], [2.518, 7.268, -2.313], [1.259, 0.727, -2.313], [0.0, 2.907, -2.313], [2.518, 2.907, -2.313], [0.0, 5.814, -1.799], [2.518, 5.814, -1.799], [1.259, 7.995, -1.799], [0.0, 1.454, -1.799], [3.777, 7.995, -1.799], [2.518, 1.454, -1.799], [1.259, 3.634, -1.799], [3.777, 3.634, -1.799], [0.0, 5.814, -0.257], [2.518, 5.814, -0.257], [1.259, 7.995, -0.257], [0.0, 1.454, -0.257], [3.777, 7.995, -0.257], [2.518, 1.454, -0.257], [1.259, 3.634, -0.257], [3.777, 3.634, -0.257], [1.259, 6.541, 0.257], [3.777, 6.541, 0.257], [2.518, 8.722, 0.257], [1.259, 2.18, 0.257], [0.0, 0.0, 0.257], [3.777, 2.18, 0.257], [2.518, 4.361, 0.257], [0.0, 4.361, 0.257], [1.259, 6.541, 1.799], [3.777, 6.541, 1.799], [2.518, 8.722, 1.799], [1.259, 2.18, 1.799], [0.0, 0.0, 1.799], [3.777, 2.18, 1.799], [2.518, 4.361, 1.799], [0.0, 4.361, 1.799], [2.518, 7.268, 2.313], [0.0, 7.268, 2.313], [3.777, 0.727, 2.313], [2.518, 2.907, 2.313], [1.259, 0.727, 2.313], [0.0, 2.907, 2.313], [3.777, 5.088, 2.313], [1.259, 5.088, 2.313], [2.517, 7.269, 3.851], [-0.001, 7.268, 3.851], [3.777, 0.729, 3.852], [2.517, 2.907, 3.852], [1.259, 0.726, 3.853], [-0.001, 2.906, 3.851], [3.777, 5.088, 3.852], [1.259, 5.086, 3.852], [3.776, 7.996, 4.363], [1.257, 3.632, 4.364], [3.777, 3.633, 4.364], [5.036, 1.454, 4.364], [2.517, 5.815, 4.364], [0.001, 5.815, 4.366], [1.258, 7.994, 4.366], [2.517, 1.454, 4.366], [1.258, 3.634, 5.903], [3.775, 7.997, 5.901], [3.775, 3.632, 5.903], [2.518, 5.815, 5.902], [5.036, 1.454, 5.903], [1.258, 7.995, 5.905], [2.518, 1.453, 5.904], [0.0, 5.814, 5.905], [1.26, 6.54, 6.415], [2.517, 0.001, 6.415], [2.517, 4.362, 6.414], [5.034, 8.721, 6.415], [1.259, 2.18, 6.417], [3.777, 6.543, 6.412], [3.776, 2.179, 6.416], [-0.002, 4.359, 6.417], [1.258, 6.541, 7.955], [1.258, 2.179, 7.957], [3.776, 6.542, 7.953], [-0.001, -0.001, 7.954], [2.517, 4.36, 7.955], [2.518, 8.721, 7.955], [3.775, 2.18, 7.956], [5.034, 4.361, 7.957], [-0.001, 7.268, 8.472], [1.258, 5.088, 8.472], [3.777, 0.726, 8.471], [2.517, 7.267, 8.472], [5.035, 2.907, 8.47], [3.776, 5.089, 8.471], [2.516, 2.906, 8.472], [1.257, 0.724, 8.47], [5.035, 7.269, 10.016], [2.516, 7.27, 10.015], [1.257, 5.087, 10.015], [3.776, 0.727, 10.016], [3.776, 5.091, 10.016], [5.035, 2.907, 10.015], [2.515, 2.906, 10.016], [1.258, 0.723, 10.016], [1.257, 7.993, 10.505], [3.775, 7.994, 10.498], [5.036, 1.453, 10.501], [5.036, 5.816, 10.495], [1.257, 3.635, 10.502], [3.774, 3.636, 10.493], [2.515, 5.816, 10.493], [2.516, 1.452, 10.502], [1.263, 7.997, 11.603], [3.772, 7.992, 11.595], [0.006, 1.451, 11.6], [0.011, 5.819, 11.593], [1.265, 3.63, 11.6], [2.511, 5.813, 11.591], [3.772, 3.637, 11.59], [2.509, 1.446, 11.6], [1.565, 8.249, 14.276], [1.564, 2.436, 14.277], [1.564, 5.342, 14.278], [0.675, 0.982, 15.044], [0.677, 6.796, 15.048], [0.677, 3.889, 15.05], [3.114, 8.253, 15.39], [3.116, 5.345, 15.391], [3.114, 2.437, 15.394], [4.045, 6.798, 16.426], [4.045, 3.89, 16.427], [4.046, 0.982, 16.427], [4.888, 5.344, 17.591], [4.889, 8.251, 17.59], [4.888, 2.436, 17.591], [2.382, 6.796, 17.738], [2.381, 0.981, 17.74], [2.381, 3.888, 17.739], [1.506, 5.343, 18.873], [1.506, 8.25, 18.874], [1.507, 2.436, 18.874], [0.646, 6.796, 20.019], [0.647, 0.981, 20.021], [0.646, 3.889, 20.019], [3.172, 5.343, 20.138], [3.171, 8.251, 20.141], [3.171, 2.435, 20.141], [4.024, 6.798, 21.291], [4.024, 0.983, 21.295], [4.024, 3.89, 21.291], [4.88, 5.345, 22.443], [4.881, 8.251, 22.442], [4.882, 2.438, 22.442], [2.366, 6.798, 22.563], [2.37, 0.983, 22.572], [2.366, 3.89, 22.563], [1.505, 5.343, 23.712], [1.511, 8.252, 23.717], [1.51, 2.435, 23.716], [0.634, 6.8, 24.833], [0.623, 0.982, 24.848], [0.632, 3.885, 24.832], [3.154, 5.344, 24.987], [3.146, 8.248, 25.024], [3.145, 2.438, 25.023]]}, "structure_relaxed_in_r2scan": {"lattice_angstrom": [[5.035, 0.0, 0.0], [0.0, 8.722, 0.0], [-2.49, -1.239, 42.74]], "species": ["N", "N", "N", "Ti", "Ti", "Ti", "Ti", "Ti", "Ti", "N", "N", "N", "H", "H", "H", "H", "H", "H", "H", "H", "C", "C", "C", "C", "C", "C", "C", "C", "C", "C", "C", "C", "C", "C", "C", "C", "C", "C", "C", "C", "C", "C", "C", "C", "C", "C", "C", "C", "C", "C", "C", "C", "C", "C", "C", "C", "C", "C", "C", "C", "C", "C", "C", "C", "C", "C", "C", "C", "C", "C", "C", "C", "C", "C", "C", "C", "C", "C", "C", "C", "C", "C", "C", "C", "C", "C", "C", "C", "C", "C", "C", "C", "C", "C", "C", "C", "C", "C", "C", "C", "C", "C", "C", "C", "C", "C", "C", "C", "C", "C", "C", "C", "C", "C", "C", "C", "C", "C", "C", "C", "C", "C", "C", "C", "C", "C", "C", "C", "C", "C", "C", "C", "C", "C", "C", "C", "C", "C", "C", "C", "C", "C", "C", "C", "C", "C", "C", "C", "C", "C", "C", "C", "C", "C", "C", "C", "C", "C", "C", "C", "C", "C", "C", "C", "C", "C", "C", "C", "C", "C", "C", "C", "C", "C", "C", "C", "C", "C", "C", "C", "C", "C", "C", "C", "C", "C", "C", "C", "C", "C", "C", "C", "C", "C", "C", "C", "H", "H", "H", "H", "H", "H", "H", "H", "N", "N", "N", "Ti", "Ti", "Ti", "Ti", "Ti", "Ti", "N", "N", "N", "Ti", "Ti", "Ti", "Ti", "Ti", "Ti", "N", "N", "N", "Ti", "Ti", "Ti", "Ti", "Ti", "Ti", "N", "N", "N", "Ti", "Ti", "Ti", "Ti", "Ti", "Ti", "N", "N", "N", "Ti", "Ti", "Ti", "Ti", "Ti", "Ti"], "cartesian_positions_angstrom": [[1.506, 5.145, -16.501], [1.507, 8.019, -16.501], [1.441, 2.221, -16.467], [2.496, 0.777, -15.49], [2.496, 3.666, -15.49], [2.43, 6.582, -15.438], [5.083, 5.132, -14.972], [5.083, 8.032, -14.972], [4.9, 2.221, -14.954], [3.984, 0.682, -14.281], [3.985, 3.759, -14.281], [1.016, 6.582, -14.142], [3.786, 6.537, -11.615], [1.262, 6.531, -11.608], [2.534, 4.359, -11.615], [5.031, 8.719, -11.622], [0.0, 4.36, -11.612], [3.781, 2.177, -11.623], [2.515, 8.716, -11.621], [1.261, 2.181, -11.62], [3.782, 6.538, -10.513], [1.264, 6.537, -10.51], [2.521, 4.356, -10.515], [5.038, 8.718, -10.521], [0.004, 4.36, -10.512], [3.779, 2.179, -10.522], [2.519, 8.717, -10.52], [1.259, 2.178, -10.516], [2.524, 7.265, -10.023], [3.779, 0.725, -10.03], [0.001, 2.905, -10.031], [2.52, 2.901, -10.029], [1.264, 5.082, -10.024], [1.261, 0.725, -10.03], [5.04, 7.267, -10.024], [3.778, 5.084, -10.029], [2.517, 7.269, -8.477], [3.779, 0.726, -8.482], [1.258, 5.086, -8.478], [1.259, 0.727, -8.482], [2.519, 2.907, -8.482], [0.002, 2.905, -8.483], [0.0, 7.268, -8.477], [3.776, 5.084, -8.48], [3.776, 7.995, -7.966], [1.26, 3.632, -7.964], [5.037, 1.453, -7.967], [1.258, 7.997, -7.967], [2.518, 5.815, -7.968], [2.519, 1.453, -7.967], [3.779, 3.63, -7.968], [5.034, 5.813, -7.966], [3.773, 7.992, -6.424], [1.258, 3.637, -6.422], [5.036, 1.454, -6.426], [2.518, 1.456, -6.424], [1.259, 7.995, -6.425], [2.517, 5.813, -6.425], [3.776, 3.635, -6.427], [5.034, 5.814, -6.425], [1.258, 2.182, -5.913], [-0.003, 4.361, -5.91], [3.779, 2.181, -5.915], [2.516, 8.725, -5.908], [3.775, 6.539, -5.906], [5.033, 0.001, -5.911], [2.519, 4.36, -5.91], [1.258, 6.542, -5.91], [-0.001, 4.361, -4.367], [1.258, 2.18, -4.37], [2.516, 0.001, -4.368], [3.778, 2.179, -4.374], [0.001, -0.002, -4.368], [3.776, 6.543, -4.366], [2.516, 4.36, -4.369], [1.26, 6.543, -4.368], [3.774, 5.09, -3.855], [1.259, 5.09, -3.853], [-0.0, 7.266, -3.853], [3.776, 0.727, -3.856], [2.519, 7.27, -3.855], [1.259, 0.727, -3.854], [-0.001, 2.907, -3.854], [2.52, 2.905, -3.856], [3.777, 5.088, -2.313], [1.259, 5.088, -2.313], [0.0, 7.268, -2.313], [3.777, 0.727, -2.313], [2.518, 7.268, -2.313], [1.259, 0.727, -2.313], [0.0, 2.907, -2.313], [2.518, 2.907, -2.313], [0.0, 5.814, -1.799], [2.518, 5.814, -1.799], [1.259, 7.995, -1.799], [0.0, 1.454, -1.799], [3.777, 7.995, -1.799], [2.518, 1.454, -1.799], [1.259, 3.634, -1.799], [3.777, 3.634, -1.799], [0.0, 5.814, -0.257], [2.518, 5.814, -0.257], [1.259, 7.995, -0.257], [0.0, 1.454, -0.257], [3.777, 7.995, -0.257], [2.518, 1.454, -0.257], [1.259, 3.634, -0.257], [3.777, 3.634, -0.257], [1.259, 6.541, 0.257], [3.777, 6.541, 0.257], [2.518, 8.722, 0.257], [1.259, 2.18, 0.257], [0.0, 0.0, 0.257], [3.777, 2.18, 0.257], [2.518, 4.361, 0.257], [0.0, 4.361, 0.257], [1.259, 6.541, 1.799], [3.777, 6.541, 1.799], [2.518, 8.722, 1.799], [1.259, 2.18, 1.799], [0.0, 0.0, 1.799], [3.777, 2.18, 1.799], [2.518, 4.361, 1.799], [0.0, 4.361, 1.799], [2.518, 7.268, 2.313], [0.0, 7.268, 2.313], [3.777, 0.727, 2.313], [2.518, 2.907, 2.313], [1.259, 0.727, 2.313], [0.0, 2.907, 2.313], [3.777, 5.088, 2.313], [1.259, 5.088, 2.313], [2.515, 7.269, 3.854], [0.0, 7.269, 3.854], [3.777, 0.728, 3.856], [2.516, 2.907, 3.855], [1.258, 0.727, 3.855], [0.001, 2.906, 3.853], [3.777, 5.087, 3.855], [1.26, 5.086, 3.854], [3.776, 7.995, 4.365], [1.257, 3.634, 4.37], [3.778, 3.632, 4.366], [5.035, 1.455, 4.37], [2.517, 5.816, 4.366], [0.001, 5.816, 4.369], [1.258, 7.995, 4.374], [2.517, 1.454, 4.371], [1.258, 3.635, 5.913], [3.774, 7.996, 5.907], [3.776, 3.631, 5.908], [2.519, 5.815, 5.907], [5.033, 1.455, 5.913], [1.259, 7.995, 5.917], [2.518, 1.454, 5.912], [0.001, 5.812, 5.912], [1.26, 6.539, 6.424], [2.518, 0.002, 6.429], [2.52, 4.362, 6.425], [5.032, 8.722, 6.425], [1.259, 2.18, 6.428], [3.777, 6.542, 6.423], [3.775, 2.181, 6.433], [-0.004, 4.36, 6.428], [1.258, 6.543, 7.965], [1.257, 2.183, 7.97], [3.776, 6.542, 7.965], [0.0, 0.0, 7.967], [2.514, 4.36, 7.968], [2.517, 8.721, 7.971], [3.776, 2.181, 7.976], [5.037, 4.361, 7.969], [-0.001, 7.269, 8.479], [1.257, 5.092, 8.482], [3.777, 0.726, 8.481], [2.517, 7.267, 8.48], [5.035, 2.909, 8.482], [3.776, 5.088, 8.476], [2.515, 2.908, 8.484], [1.257, 0.729, 8.48], [5.031, 7.272, 10.027], [2.516, 7.272, 10.027], [1.256, 5.089, 10.029], [3.774, 0.729, 10.029], [3.776, 5.092, 10.024], [5.033, 2.91, 10.029], [2.517, 2.907, 10.031], [1.258, 0.725, 10.03], [1.256, 7.993, 10.523], [3.774, 7.998, 10.522], [5.035, 1.456, 10.522], [5.034, 5.818, 10.514], [1.258, 3.636, 10.522], [3.774, 3.64, 10.519], [2.516, 5.816, 10.513], [2.516, 1.454, 10.528], [1.262, 7.999, 11.622], [3.772, 7.997, 11.624], [0.004, 1.453, 11.624], [0.01, 5.822, 11.615], [1.267, 3.626, 11.622], [2.513, 5.812, 11.614], [3.772, 3.642, 11.622], [2.511, 1.447, 11.628], [1.522, 8.25, 14.201], [1.522, 2.435, 14.2], [1.522, 5.342, 14.2], [0.597, 0.982, 14.899], [0.598, 6.796, 14.902], [0.598, 3.889, 14.901], [3.039, 8.25, 15.372], [3.038, 5.343, 15.372], [3.038, 2.435, 15.371], [4.059, 6.796, 16.363], [4.059, 3.889, 16.363], [4.059, 0.982, 16.364], [5.001, 5.342, 17.451], [5.002, 8.25, 17.45], [5.002, 2.436, 17.45], [2.496, 6.796, 17.794], [2.498, 0.982, 17.795], [2.496, 3.889, 17.794], [1.526, 5.343, 18.843], [1.525, 8.25, 18.844], [1.525, 2.435, 18.844], [0.565, 6.795, 19.912], [0.565, 0.982, 19.913], [0.565, 3.89, 19.912], [3.09, 5.343, 20.239], [3.084, 8.251, 20.247], [3.084, 2.434, 20.246], [4.037, 6.795, 21.304], [4.038, 0.982, 21.307], [4.037, 3.89, 21.304], [4.991, 5.342, 22.366], [4.992, 8.249, 22.362], [4.992, 2.436, 22.362], [2.477, 6.8, 22.7], [2.483, 0.982, 22.714], [2.477, 3.885, 22.7], [1.52, 5.342, 23.766], [1.513, 8.256, 23.766], [1.513, 2.43, 23.766], [0.551, 6.803, 24.799], [0.522, 0.982, 24.822], [0.551, 3.882, 24.799], [3.096, 5.343, 25.126], [3.06, 8.248, 25.193], [3.06, 2.438, 25.193]]}}], "notes_on_the_results": {"notes": ["at hole barriers under 0.59 eV the Fermi level is inside r²SCAN's own valence band, whose holes may hold the barrier up", "the search could add or remove atoms at the chemical potentials given, as if from a reservoir, and the interface energy includes what that gained; had the two crystals been their only source, with pure elements left over, the same cells would give 2.74 J/m², or less if those elements reacted in turn"]}, "run_times": ["structure search with the learned potential PET-MAD (249 atoms): 1,979 s on 16 vCPUs (AMD EPYC).", "r²SCAN relaxation in our DFT code (249 atoms): 1,610 s on 16 vCPUs (Intel Xeon).", "r²SCAN single point in our DFT code (249 atoms): 1,079 s on 16 vCPUs (AMD EPYC)."]}